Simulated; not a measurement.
{"material": "amorphous Ga₃₀Sn₆Te₆₄", "family": "infrared chalcogenide glasses", "design": {"base": "Te", "second": "Ga", "second_percent": 30, "third": "Sn", "third_percent": 6, "fourth": null, "fourth_percent": 0}, "nominal_atomic_percent": {"Ga": 30.0, "Sn": 6.0, "Te": 64.0}, "method": "One cell of this glass, which learned potentials quenched from the melt and DFT then relaxed. One cell's values scatter about the glass's. The melts were cooled under a load, which was chosen to bring six trial glasses near their measured densities. So fast a quench leaves more disorder than a real glass has, and the composition may really crystallise or unmix. VASP then calculated the cells in r²SCAN+rVV10 at one k-point, without spin. A cell counts as relaxed if no force is over 0.15 eV/Å. A learned potential proposes how the ions follow a strain or a field, and directions in which it slides are pinned. That can leave one cell's modulus a fifth too high. The moduli are Voigt's averages, an upper bound. Neighbours are counted within 0.4 Å of the sum of their covalent radii but not across four-membered rings, and their means are over the atoms. The mean bond length averages each kind of bond's median. The formation energy is from the elements' crystals and molecules, whose runs had their own cutoff and k-meshes, with no correction. The electrons' responses are plain r²SCAN's. The spectrum is of independent electrons on a finer mesh, with the empty bands raised by HSE06's shift. Tauc's line is fitted where α is 100,000 to 400,000 per cm. The index is at 1550 nm, from that spectrum alone. The index leaves out the defects' absorption, below the Tauc gap or under 0.25 eV in r²SCAN. A nearly gapless cell's index can be a fifth from the others'.", "check_against_measurements": {"summary": "Against measurements on chalcogenide films and glasses, this method's mean error, and its root-mean-square error in a change, were: density 3% low and 4% (32 cases, and 1 with no value); Young's modulus 14% low and 20% (32 cases); index 7% high and 11% (18 cases); dielectric constant κ 4% high and 24% (8 cases, and 2 with no value); Tauc gap 22% low and 29% (27 cases). Over amorphous materials of all sorts, they were 1% high and 2% for 50 bond lengths, and 1% high and 13% for 53 coordination numbers. Between like materials the Tauc gap did no better than predicting no change. There were too few cases to judge dielectric constant κ. No formation energy or thermal conductivity was compared.", "properties": {"density": {"bar": "met", "least_change_taken_as_resolved": "10%"}, "Young's modulus": {"bar": "missed, with an error in a change of 20%, against a bar of 13% and 44% for predicting no change", "least_change_taken_as_resolved": "22%"}, "refractive index": {"bar": "missed, with an error in a change of 11%, against a bar of 3.5% and 22% for predicting no change", "least_change_taken_as_resolved": "13%"}, "mean bond length": {"bar": "missed, with an error in a change of 2.7% among films, against a bar of 2% and 22% for predicting no change", "least_change_taken_as_resolved": "4%"}, "mean coordination number": {"bar": "missed, with an error in a change of 13% (15% among films), against a bar of 10% and 69% for predicting no change", "least_change_taken_as_resolved": "17%"}}, "failed": {"Tauc gap, between like materials": "an error in a change of 29%, against a bar of 9% and 24% for predicting no change"}}, "atoms_in_the_cell": {"Ga": 30, "Sn": 6, "Te": 64}, "density_g_per_cm3": 5.513, "youngs_modulus_gpa": 26.627, "mean_coordination": 3.02, "mean_bond_length_angstrom": 2.715, "formation_energy_ev_per_atom": -0.222, "bulk_modulus_gpa": 19.733, "shear_modulus_gpa": 10.441, "failures": [], "structure_from_the_learned_potential": {"cubic_cell_side_angstrom": 14.933, "positions_angstrom": {"Ga": [[10.91, 1.836, 9.671], [12.793, 13.732, 8.161], [6.665, 12.059, 1.442], [8.682, 4.429, 1.745], [5.419, 6.81, 8.92], [2.303, 5.187, 4.424], [9.316, 7.072, 14.16], [10.534, 10.453, 7.025], [5.703, 1.349, 1.72], [2.119, 5.042, 11.368], [5.791, 10.392, 13.294], [3.533, 11.584, 3.467], [12.882, 6.637, 6.777], [6.129, 14.084, 4.96], [4.475, 3.168, 13.869], [8.092, 2.452, 5.061], [11.028, 3.921, 4.832], [1.811, 12.809, 9.071], [1.776, 4.316, 0.451], [2.042, 9.738, 14.84], [13.697, 10.727, 9.099], [13.204, 0.1, 1.642], [3.261, 8.389, 5.644], [10.883, 12.162, 0.374], [3.177, 9.067, 11.73], [0.159, 2.852, 4.416], [13.825, 9.826, 1.755], [8.718, 4.988, 10.611], [0.517, 1.423, 9.89], [12.379, 0.252, 13.472]], "Sn": [[13.175, 4.81, 11.22], [9.496, 1.93, 1.083], [9.51, 7.813, 3.897], [6.433, 6.344, 5.385], [10.894, 11.414, 11.633], [8.173, 13.924, 8.489]], "Te": [[11.48, 13.262, 2.583], [7.275, 2.996, 9.659], [13.059, 1.59, 11.262], [1.272, 10.299, 8.72], [6.909, 11.998, 6.354], [14.894, 12.079, 2.581], [5.673, 10.256, 2.982], [14.381, 0.442, 3.938], [10.983, 5.503, 2.778], [8.799, 1.128, 11.058], [6.52, 3.493, 3.235], [4.285, 8.425, 14.105], [0.799, 8.139, 1.497], [0.555, 3.992, 9.376], [0.932, 10.051, 12.465], [14.301, 13.793, 14.482], [0.661, 5.72, 13.41], [8.369, 9.574, 13.251], [1.515, 6.613, 6.532], [9.809, 4.758, 13.003], [0.323, 14.721, 7.802], [6.549, 1.098, 6.622], [5.23, 4.668, 7.486], [12.702, 10.432, 14.306], [5.519, 13.16, 10.345], [1.86, 10.529, 5.142], [12.909, 11.559, 6.677], [4.248, 5.059, 0.688], [13.173, 12.857, 10.618], [9.209, 11.362, 4.928], [3.549, 13.952, 4.678], [5.578, 12.787, 14.161], [0.291, 4.819, 2.639], [2.214, 1.811, 14.552], [9.209, 11.172, 9.228], [5.393, 10.377, 10.646], [4.392, 3.878, 11.396], [5.483, 8.725, 7.047], [12.298, 2.248, 0.316], [2.946, 7.214, 9.93], [6.504, 1.611, 14.211], [7.573, 6.707, 1.073], [7.629, 7.331, 10.26], [2.366, 12.136, 1.093], [2.691, 0.885, 11.141], [10.971, 4.418, 9.176], [4.144, 13.39, 7.922], [7.375, 14.33, 2.654], [10.073, 13.788, 13.383], [10.883, 0.389, 7.48], [13.228, 3.94, 6.252], [3.145, 0.982, 2.163], [2.521, 2.864, 5.534], [12.098, 8.89, 10.028], [10.311, 1.532, 3.947], [8.89, 10.493, 0.933], [14.304, 8.02, 5.115], [1.887, 13.206, 11.651], [13.985, 7.063, 9.235], [9.018, 4.455, 6.425], [4.067, 6.931, 3.569], [11.844, 7.72, 14.039], [10.423, 7.753, 6.812], [12.019, 9.441, 3.605]]}}, "structure_relaxed_by_dft": {"cubic_cell_side_angstrom": 14.894, "positions_angstrom": {"Ga": [[10.895, 1.795, 9.638], [12.833, 13.735, 8.137], [6.681, 11.912, 1.497], [8.695, 4.452, 1.545], [5.377, 6.755, 8.998], [2.158, 5.198, 4.287], [9.349, 7.092, 14.136], [10.561, 10.507, 6.995], [5.678, 1.152, 1.629], [2.115, 5.153, 11.302], [5.85, 10.246, 13.213], [3.633, 11.684, 3.494], [12.767, 6.71, 6.716], [6.173, 14.058, 4.999], [4.379, 2.81, 13.811], [7.997, 2.495, 4.985], [10.843, 4.036, 4.731], [1.837, 12.929, 9.067], [1.727, 4.24, 0.34], [2.185, 9.718, 14.803], [13.722, 10.752, 9.118], [13.246, 0.116, 1.703], [3.228, 8.278, 5.455], [10.946, 12.118, 0.459], [3.218, 9.138, 11.671], [0.089, 2.882, 4.408], [13.867, 9.702, 1.729], [8.596, 4.82, 10.667], [0.529, 1.541, 9.9], [12.394, 0.281, 13.505]], "Sn": [[13.05, 4.933, 11.168], [9.472, 1.857, 1.009], [9.516, 7.849, 3.799], [5.735, 5.496, 5.545], [10.955, 11.478, 11.678], [8.125, 13.842, 8.45]], "Te": [[11.593, 13.201, 2.674], [7.004, 2.764, 9.899], [13.041, 1.653, 11.288], [1.353, 10.402, 8.688], [6.831, 11.913, 6.376], [0.116, 11.893, 2.78], [5.682, 10.19, 3.112], [14.291, 0.455, 4.049], [10.999, 5.557, 2.66], [8.814, 0.829, 10.915], [6.414, 3.377, 3.072], [4.318, 8.281, 13.982], [0.955, 8.081, 1.476], [0.568, 4.091, 9.342], [1.083, 10.267, 12.454], [14.297, 13.703, 14.488], [0.602, 5.722, 13.32], [8.44, 9.568, 13.169], [1.466, 6.598, 6.44], [9.723, 4.69, 13.067], [0.352, 14.836, 7.783], [6.612, 1.132, 6.696], [4.813, 4.34, 8.18], [12.792, 10.461, 14.287], [5.58, 13.223, 10.307], [1.798, 10.566, 5.018], [12.968, 11.554, 6.662], [4.292, 4.815, 0.608], [13.246, 12.904, 10.618], [9.203, 11.509, 4.975], [3.589, 14.061, 4.659], [5.326, 12.548, 14.259], [0.171, 4.735, 2.506], [2.017, 1.718, 14.404], [9.292, 11.246, 9.247], [5.443, 10.428, 10.555], [4.56, 4.481, 11.814], [5.621, 8.228, 6.745], [12.353, 2.272, 0.389], [2.907, 7.328, 9.846], [6.501, 1.405, 14.084], [7.553, 6.792, 1.078], [7.599, 7.219, 10.294], [2.487, 12.137, 1.076], [2.85, 1.106, 10.895], [10.768, 4.364, 9.152], [4.176, 13.443, 7.871], [7.414, 14.215, 2.669], [10.086, 13.787, 13.481], [10.859, 0.351, 7.436], [13.024, 4.013, 6.201], [3.101, 0.823, 2.029], [2.471, 2.912, 5.471], [12.09, 8.943, 10.054], [10.226, 1.582, 3.931], [8.924, 10.447, 0.947], [14.226, 7.976, 4.949], [2.094, 13.421, 11.624], [13.896, 7.075, 9.139], [8.651, 4.721, 6.225], [3.999, 6.858, 3.342], [11.897, 7.724, 14.165], [10.339, 7.835, 6.778], [12.024, 9.453, 3.562]]}}, "run_times": ["melt and quench on a learned NEP in LAMMPS, and an anneal on PET-MAD-S 1.6, 6 runs (100 atoms): 936 to 1,015 s each on 4 vCPUs (AMD EPYC).", "r²SCAN+rVV10 relaxation in VASP, 6 runs (100 atoms): 680 to 2,081 s each on 16 vCPUs (AMD EPYC).", "r²SCAN response to a field in VASP, with no result, 3 runs: 133 to 152 s each on 16 vCPUs (AMD EPYC).", "r²SCAN+rVV10 elastic constants in VASP, 6 runs (100 atoms): 993 to 2,296 s each on 16 vCPUs (AMD EPYC, Intel Xeon).", "HSE06 levels in VASP, 4 runs (100 atoms): 196 to 372 s each on 16 vCPUs (AMD EPYC, Intel Xeon).", "r²SCAN optical spectrum in VASP, 4 runs (100 atoms): 503 to 1,000 s each on 16 vCPUs (AMD EPYC, Intel Xeon).", "r²SCAN response to a field in VASP (100 atoms): 3,229 s on 16 vCPUs (AMD EPYC).", "r²SCAN+rVV10 force constants in VASP (100 atoms): 733 s on 16 vCPUs (AMD EPYC)."]}